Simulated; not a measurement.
{"formula": "Sc4MgCu2Au", "space_group": "R-3m", "property": "optical response and colour of a metal", "method": {"name": "r²SCAN", "program": "dft", "known_error": "In our tests on 21 metals, its reflectance near 633 nm missed the measured one by 4 percentage points in the median, but by 19 to 28 in copper, TiN and AuAl₂, and in an earlier test by 38 in VN."}, "notes": ["The spectrum is that of independent particles, without local fields or spin–orbit coupling. The free electrons' damping isn't calculated, but taken as 0.1 eV. The transitions between bands are smeared by 0.1 eV, and their lifetimes, which would smooth peaks and dips, are left out.", "A reflectance is a flat surface's at normal incidence, and the colour is that of its mirror reflection in daylight. They and ε are means over polarisations. The film is free-standing and has that mean ε, and the sunlight is AM1.5G. The sphere is far smaller than the wavelength, and a value for a range is a mean over photon energy.", "r²SCAN puts the filled d bands of Cu too high, so any transitions from them begin too low, in a true metal by some tenths of an eV.", "The lowest plasmon is taken as the first energy at which ε₁ rises through zero with an ε₂ under 2, or under 5 if that zero is sharp. The strongest peak of energy loss can lie far higher. Over 8 eV ε₁ often grazes zero, so the plasmon can be many eV wide, and another zero could have counted. Its energy hasn't been tested against measurement."], "values": {"unscreened_plasma_energy_of_free_electrons_eV": 3.77, "least_unscreened_plasma_energy_over_polarisations_eV": 3.39, "polarisation_of_plasmon_and_onset": "across c", "lowest_plasmon_eV": 12.68, "interband_onset_eV": null, "reflectance_percent": {"450 nm": 41, "550 nm": 47, "633 nm": 48, "650 nm": 49}, "permittivity_at_633_nm": {"ε1": -1.5, "ε2": 12}, "interband_ε2": {"0.5 eV": 71, "0.75 eV": 38, "1 eV": 23, "1.25 eV": 18, "1.5 eV": 13, "2 eV": 12, "3 eV": 9.1, "5 eV": 7.8}, "plasmonic_quality_−ε1/ε2_at_633_nm": 0.12, "colour_CIELAB": {"L*": 74, "a*": 0, "b*": 6, "C*": 6}, "sunlight_absorbed_by_an_opaque_piece_percent": 43, "daylight_through_a_10_nm_film_percent": 37, "width_of_hyperbolic_range_eV": 0.0, "absorption_of_a_small_sphere_in_water_um2_per_um3": {"400 to 700 nm": 23, "700 to 1350 nm": 8.3}, "mean_interband_ε2_from_800_to_2500_nm": 29}, "structure": {"cell": {"a": 4.735, "c": 23.517}, "sites": [["Sc", "6c", 0, 0, 0.1285], ["Sc", "6c", 0, 0, 0.3807], ["Mg", "3a", 0, 0, 0], ["Cu", "6c", 0, 0, 0.2622], ["Au", "3b", 0, 0, 0.5]], "relaxed_in": "r²SCAN", "starting_structure": "a calculated one from the Alexandria database"}, "ground_state": {"method": "r²SCAN", "program": "dft", "energy_above_hull_meV_per_atom": 74, "magnetic_order": "none"}, "notes_on_the_results": {"notes": ["The free electrons' plasma energy is 3.77 eV (3.9 across c and 3.4 along c). The plasmon is given for light polarised across c, where the crystal conducts best. That polarisation's ε₁ first rises through zero at 2.54 eV, but with an ε₂ of 8.4 that is too damped to count as a plasmon. The lowest zero that is sharp, or has little loss, is the plasmon at 12.68 eV.", "Up to 8 eV, the mean ε₂ of the transitions between bands has a local peak of 9.0 at 6.0 eV. For light polarised across c, the ε₂ of the transitions between bands is already over 1 at 0.3 eV, the lowest energy that is looked at, so no onset is given. A clear window, in which it stays under 1 just above the plasmon, is looked for only where the plasmon lies under 5 eV.", "At 633 nm, depending on the polarisation, it reflects 47% across c and 50% along c, a contrast of 3 points.", "Between 0.5 and 5 eV, a small sphere of it in water absorbs with its most prominent peak at 4.17 eV, where its cross-section for each volume is 52 μm² per μm³ and ε is 0.31 + 6.2i for the polarisation that absorbs most. The sphere's plasmon needs ε₁ near −3.5 and a small ε₂.", "From 2.55 eV to 3.76 eV, ε₁ is negative for one polarisation and positive for another, and that is the widest of several such stretches. But to count as hyperbolic it has to be larger in size than ε₂ in both, and no such range is 0.05 eV wide. Within that stretch it comes nearest at 2.78 eV, where ε is 1.3 + 9.1i across c and −1.6 + 11i along c."]}, "run_times": {"this_property": ["r²SCAN single point with independent-particle optics (8 atoms, 500 k-points, 122 bands, k·p interpolation between the k-points): 49 s on 4 vCPUs (AMD EPYC)."]}}